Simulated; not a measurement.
{"formula": "Fr2AmTe3O12", "space_group": "R-3m", "property": "magnetic ordering temperature, exchange couplings and magnons", "method": {"name": "r²SCAN fit to collinear orders' energies, with a classical Monte Carlo", "program": "The DFT code and UppASD 6.0.2", "known_error": "Our tests had too few crystals with such spins to give its error."}, "notes": ["The couplings are from the energies of collinear orders, with the relaxed crystal held. 6 runs were made, in cells of up to 36 atoms. The k-meshes have 18 to 25 points.", "The Curie–Weiss temperature is much rougher than an ordering temperature, and can have the wrong sign where couplings compete.", "With the same couplings, quantum spins S would have mean-field and Curie–Weiss temperatures (S + 1)/S times as large as these classical ones.", "The remaining notes are on the crystal's structure and ground state.", "Nearly all the compounds of Am and Fr from which the hull is built are copies of like elements' compounds, so a missing competing phase is likelier than usual.", "A partly filled 5f shell has several states in r²SCAN, and a calculation can end in one that is up to 0.1 eV per atom above the lowest, with another gap and another ranking of the magnetic orders. In our tests against measurement, r²SCAN bound trivalent americium too weakly, by about 0.8 eV for each Am atom, and tetravalent by 0.4. So it can make americium divalent where it really isn't.", "The ground state's moments on americium are the spins alone, without the orbital moments that spin–orbit coupling brings. In trivalent americium, the usual kind, the orbital moment cancels the spin, so americium may really have no moment.", "r²SCAN puts the filled 5f levels of americium too high and the empty ones too low, so the real gap may be much wider than r²SCAN's, as it was by 1.5 to 2 eV in our tests of three dioxides.", "With spin–orbit coupling a gap in r²SCAN is usually too narrow, so it needn't be nearer the real one than the gap without.", "r²SCAN can choose the wrong magnetic order, or give one to a crystal that really has none."], "caution": "Some of these results are doubtful; see the notes after them.", "values": {"neel_temperature_K": null}, "structure": {"cell": {"a": 7.289, "c": 19.225}, "sites": [["Fr", "6c", 0, 0, 0.3779], ["Am", "3a", 0, 0, 0], ["Te", "9d", 0.5, 0, 0.5], ["O", "18h", 0.1304, 0.8696, 0.1851], ["O", "18h", 0.1361, 0.8639, 0.9292]], "relaxed_in": "r²SCAN", "starting_structure": "a guess, made by putting other elements into another crystal's structure, with its cell estimated from like compounds, by learned potentials and a fit to DFT's volumes"}, "ground_state": {"method": "r²SCAN", "program": "dft", "energy_above_hull_meV_per_atom": 0, "magnetic_order": "antiferromagnetic"}, "notes_on_the_results": {"notes": ["Because of the f moments of Am, none of the figures below is given as a value.", "They are fitted to E = −Σ J e·e over pairs of unit vectors, so a positive J favours parallel spins. There are 2 couplings, out to 7.7 Å, which take in those of longer bonds. The fit misses the energies by 0.02 meV per spin, where those energies span 2.3 meV per spin. The spins are Am 5.0 μB, by the orders' net moments. Spin–orbit coupling is left out, and the functional describes the f moments of Am badly, so what follows may be far from the truth.", "The chief couplings in meV, each with the first atom's number of such neighbours and how their spins lie: Am–Am −0.26 (6 at 7.29 Å, 67% opposed), −0.31 (6 at 7.67 Å, 67% opposed).", "All of one atom's couplings add up to: Am +1.14 meV. In such a sum each counts as positive where it favours this order. In the model, parallel spins lie 2.3 meV per spin above this order, with the structure held.", "Cooled in UppASD, the model ends in a spiral or canted state, under 0.01 meV per spin below this order. That gain is only 0.5% of the cooled state's energy. In that state the Am–Am pairs at 7.67 Å that are parallel in this order have a mean cosine of +0.71, and the Am–Am pairs at 7.67 Å that are opposed in this order have a mean cosine of −0.92. That is so near to this order that it counts as the same.", "In a classical Monte Carlo (UppASD) it orders at 1.7 K, against 4.4 K in mean field. In one direction its order has next to no stiffness, since its layers or chains are hardly coupled or since couplings cancel, and a lone layer or chain of such spins never quite orders. So the Monte Carlo's figure is only an estimate: the temperature at which the order spreads across the finite sample that was simulated, or across one of its layers. Whether and where the real crystal orders would depend on its anisotropy and on quantum fluctuations, which are left out. Couplings that oppose this order cancel 50% of those that favour it. The Monte Carlo's figure is sensitive to errors in that share. The Curie–Weiss temperature is −13 K for these classical spins.", "Magnons, by UppASD's linear spin-wave theory without anisotropy: their band is 0.91 meV wide, and long waves travel at 0.74 km/s in the fastest direction. The long waves' speed in the slowest direction couldn't be settled.", "The remaining notes are on the crystal's structure and ground state.", "The ground state's band edges weren't searched for again with spin–orbit coupling, so its gap with that may be too wide."]}, "run_times": {"this_property": ["r²SCAN single point, 6 runs (36 atoms, spin-polarised): from 19 s (25 k-points) to 72 s (18 k-points) on 16 vCPUs, summing to 4.4 min.", "UppASD, classical Heisenberg Monte Carlo temperature scan with the model's ground state and spin waves (2 spins and 12 couplings per cell, supercells of some thousands of spins): 23 s on 16 vCPUs (AMD EPYC).", "Together these used 77 vCPU-minutes."]}}